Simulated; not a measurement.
{"formula": "V6RuRh5", "space_group": "P2/m", "property": "plasma frequency and Fermi velocity", "method": {"name": "r²SCAN", "program": "The DFT code and BoltzTraP2 26.3.1", "known_error": "In our tests on 28 metals, its plasma frequencies missed the measured ones by 13% in the median and were mostly too high, most of all in the magnets Fe and FeSn, at 1.7 and 2.6 times the measured."}, "notes": ["BoltzTraP2 interpolated the bands from 7498 irreducible k-points. The sums over the Fermi surface are at 300 K, without spin–orbit coupling. The plasma frequency is Drude's, unscreened. All electrons are taken to have one mean free path λ, which isn't calculated. Correlations that make electrons heavier are left out.", "These are the figures of the magnetic order that is given, and can change much with that order.", "The remaining notes are on the crystal's structure and ground state.", "r²SCAN can give a metal moments that are too large, or that the real one lacks, and can choose the wrong order."], "values": {"plasma_frequency_eV": 3.39, "rms_fermi_velocity_1e5_m_per_s": 3.06, "resistivity_times_mean_free_path_1e-16_ohm_m2": 14.9, "lowest_plasma_frequency_eV": 2.59, "highest_plasma_frequency_eV": 4.0, "resistivity_times_mean_free_path_along_best_axis_1e-16_ohm_m2": 11.1, "resistivity_times_mean_free_path_along_worst_axis_1e-16_ohm_m2": 23.2}, "structure": {"cell": {"a": 4.453, "b": 5.589, "c": 6.542, "beta": 96.81}, "sites": [["V", "2i", 0, 0.2477, 0], ["V", "4o", 0.2818, 0.2481, 0.6907], ["Ru", "1d", 0.5, 0, 0], ["Rh", "1e", 0.5, 0.5, 0], ["Rh", "2m", 0.2186, 0, 0.3569], ["Rh", "2n", 0.2185, 0.5, 0.3539]], "relaxed_in": "r²SCAN", "starting_structure": "a calculated one from the Alexandria database"}, "ground_state": {"method": "r²SCAN", "program": "dft", "energy_above_hull_meV_per_atom": 25, "magnetic_order": "antiferromagnetic"}, "notes_on_the_results": {"notes": ["The plasma frequency is 4.00 eV along b, 3.42 at 2° from the normal to the bc plane and 2.59 at 2° from c, with a root mean square of 3.39. On their own k-mesh, these sums have 0.63 states per eV and atom at the Fermi level.", "The resistivity times λ is 11.1 × 10⁻¹⁶ Ω m² along b, 14.6 along a and 23.2 normal to the ab plane, with a harmonic mean of 14.9."]}, "run_times": {"this_property": ["r²SCAN single point with band energies, 30 runs (12 atoms, 540 k-points, spin-polarised): from 54 s (bands at 144 k-points) to 3.9 min (bands at 442 k-points) on 16 vCPUs, summing to 47 min.", "BoltzTraP2, band interpolation and Boltzmann transport, 4 runs (12 atoms): from 4 s (14 bands, 144 irreducible k-points) to 50 s (16 bands, 2,648 irreducible k-points) on 4 vCPUs (AMD EPYC), summing to 68 s.", "BoltzTraP2, band interpolation and Boltzmann transport (12 atoms, 16 bands, 7,498 irreducible k-points): 3.1 min on 32 vCPUs (AMD EPYC).", "Together these used 14 vCPU-hours."]}}